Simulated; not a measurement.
{"formula": "SrPt2Sb2", "space_group": "C2/m", "property": "electric field gradients and quadrupole couplings", "method": {"name": "r²SCAN", "program": "dft", "known_error": "These runs use's own PAW data, which differ from the ground state's."}, "notes": ["The gradients are for atoms at rest. Vzz is the tensor's principal value of largest size. A coupling is the size of eQVzz/h, for the isotope's tabulated quadrupole moment Q (Stone, IAEA, INDC(NDS)-0833, 2021).", "Spin–orbit coupling is left out, which can move the gradients at and beside Pt and Sb. In our tests it moved some heavy elements' by next to nothing, and Bi's in Bi₂Se₃ by over half.", "We haven't compared a gradient at Pt with measurement, so the known error doesn't cover it."], "caution": "Some of these results are doubtful; see the notes after them.", "values": {"sites": {"Sr": {"Vzz_1e21_V_per_m2": -4.75, "asymmetry": 0.36, "isotope": "87Sr", "quadrupole_coupling_size_MHz": 35.0, "highest_NQR_line_MHz": 5.77}, "Pt": {"Vzz_1e21_V_per_m2": -11.9, "asymmetry": 0.12, "Vzz_axis": "along b (towards a neighbouring Pt)"}, "Sb": {"Vzz_1e21_V_per_m2": 18.5, "asymmetry": 0.21, "isotope": "121Sb", "quadrupole_coupling_size_MHz": 242, "highest_NQR_line_MHz": 72.1}}}, "structure": {"cell": {"a": 6.394, "b": 6.989, "c": 6.137, "beta": 118.74}, "sites": [["Sr", "2a", 0, 0, 0], ["Pt", "4h", 0, 0.2053, 0.5], ["Sb", "4i", 0.3997, 0, 0.7179]], "relaxed_in": "r²SCAN", "starting_structure": "a calculated one from the Alexandria database"}, "ground_state": {"method": "r²SCAN", "program": "dft", "energy_above_hull_meV_per_atom": 54, "magnetic_order": "none"}, "notes_on_the_results": {"notes": ["By Löwdin's projections in the DFT code, Pt's d orbitals hold 9.15 electrons, and dxy + dx²−y² − (dxz + dyz)/2 − dz² is +0.07, with z along the axis of Vzz. These counts move charge from anions to cations, so they compare only between sites with like neighbours, and to about 0.03 electron. A positive imbalance makes Vzz more positive, but uneven p orbitals, which aren't counted, often outweigh it.", "The gradient at Pt is what is left of large parts that cancel.", "At Sr and Sb, a coarser mesh of k-points may change the gradient by up to a quarter, or by 0.04 × 10²¹ V/m² where it is small.", "The remaining notes are on the crystal's structure and ground state.", "Another structure of this formula, one built by analogy with a form of SrPd₂Sb₂, in space group P4/nmm, lies 52 meV per atom below the crystal."]}, "run_times": {"this_property": ["r²SCAN single point with electric field gradients (5 atoms, 3,757 k-points): 72 s on 16 vCPUs (Intel Xeon).", "r²SCAN single point with electric field gradients on a coarser k-mesh as a check (5 atoms, 1,600 k-points): 51 s on 4 vCPUs (Intel Xeon).", "r²SCAN single point (5 atoms, 768 k-points): 56 s on 4 vCPUs (Intel Xeon).", "Together these used 26 vCPU-minutes."]}}